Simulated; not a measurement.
{"formula": "Sr4CuFe3O12", "space_group": "Im-3m", "property": "magnetocrystalline anisotropy and orbital moments", "method": {"name": "r²SCAN with spin–orbit coupling, by second variation with a local stand-in for r²SCAN's exchange–correlation kernel in the spins' response", "program": "dft", "known_error": "On 20 ferromagnetic metals in our tests, given their measured structures and orders, it had the measured easy direction for 15 and the anisotropy constant within a factor of two for 10, but another order can reverse its sign."}, "notes": ["The finest k-mesh has 216 points, with 130 empty bands and a smearing of 0.1 eV.", "In the calculated order, spins are opposed in all of the Cu–Fe pairs at 3.85 Å and in none of the Fe–Fe pairs at 3.85 Å. The real crystal's pattern can be another.", "An element's sites are numbered as they come in the structure.", "The remaining notes are on the crystal's structure and ground state.", "r²SCAN+U can choose the wrong magnetic order, or give one to a crystal that really has none."], "caution": "The crystal's structure or ground state is in some doubt; see the notes after the results.", "structure": {"cell": {"a": 7.696}, "sites": [["Sr", "8c", 0.25, 0.25, 0.25], ["Cu", "2a", 0, 0, 0], ["Fe", "6b", 0, 0.5, 0.5], ["O", "12d", 0.25, 0, 0.5], ["O", "12e", 0.2587, 0, 0]], "relaxed_in": "r²SCAN+U (U = 3 eV on Cu and 2.5 eV on Fe)", "starting_structure": "a calculated one from the Alexandria database"}, "values": {"anisotropy_constant_MJ_per_m3": null}, "ground_state": {"method": "r²SCAN+U", "program": "dft", "energy_above_hull_meV_per_atom": 41, "magnetic_order": "ferrimagnetic"}, "notes_on_the_results": {"notes": ["None of the figures below is given as a value, since it is an oxide or a halide that comes out as a metal, which is often false and then spoils the anisotropy.", "Spin–orbit coupling is added to the collinear state by second variation. In r²SCAN the spin moments within atomic spheres are Cu −0.41, Fe 2.87, O1 0.07, O2 0.06 μB. This calculation leaves out the U, so its moments and gap differ from the ground state's. The net spin moment gives μ₀M = 0.51 T.", "Orbital moments within atomic spheres, in second variation, with the spins along a, and positive where parallel to the atom's spin: Cu 0.031; Fe 0.005; O2 0.002 μB.", "The remaining notes are on the crystal's structure and ground state.", "The crystal comes out as a metal with its U, which suits insulators: a U favours moments, and an order of charges or orbitals that would open a gap can be missed."]}, "run_times": {"this_property": ["r²SCAN single point with force-theorem magnetic anisotropy (20 atoms, 6×6×6 k-mesh, spin-polarised): 29 s on 16 vCPUs (AMD EPYC)."]}}